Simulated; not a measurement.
{"formula": "ScNbSi2O8", "space_group": "I-4m2", "property": "refractive index and optical absorption", "method": {"name": "r²SCAN by independent particles, moved to HSE06's gap, without excitons, local fields, phonons or spin–orbit coupling", "program": "dft", "known_error": "In our tests on 54 crystals with direct gaps over 1.2 eV, it missed the refractive index measured below the gap by 3% on average, while Abbe numbers were about a quarter too high, and absorption near the edge was often only half the measured."}, "notes": ["The onsets share the error of HSE06's gap. In our tests on 35 oxides of early transition metals to which it gave over 4 eV, HSE06's gap was always wider than the measured one, mostly an edge of absorption, by 1.0 eV on average.", "The remaining notes are on the crystal's structure and ground state.", "In a wide-gap oxide of Ti, V, Nb, Ta, Mo or W, the gap in r²SCAN is typically 0 to 15% below the measured edge of absorption, by our tests."], "structure": {"cell": {"a": 6.491, "c": 5.913}, "sites": [["Sc", "2a", 0, 0, 0], ["Nb", "2c", 0, 0.5, 0.25], ["Si", "2b", 0, 0, 0.5], ["Si", "2d", 0, 0.5, 0.75], ["O", "8i", 0.1924, 0, 0.6754], ["O", "8i", 0.3184, 0, 0.0621]], "relaxed_in": "r²SCAN", "starting_structure": "a calculated one from the Alexandria database"}, "values": {"refractive_index_at_long_wavelengths": 2.0, "electronic_permittivity": 4.0, "refractive_index_at_589_nm": 2.04, "refractive_index_at_589_nm_by_polarisation": {"across c": 2.02, "along c": 2.09}, "birefringence_at_long_wavelengths": 0.07, "birefringence_at_589_nm": 0.072, "abbe_number": 33, "onset_of_direct_absorption_at_1_per_μm_eV": 4.74, "onset_above_band_gap_eV": 0.25, "onset_of_direct_absorption_at_10_per_μm_eV": 5.02, "direct_absorption_at_589_nm_per_μm": 0, "efficiency_of_an_ideal_solar_cell_0.5_μm_thick_by_direct_absorption_percent": 0.0}, "ground_state": {"method": "r²SCAN", "program": "dft", "energy_above_hull_meV_per_atom": 44, "magnetic_order": "none"}, "notes_on_the_results": {"notes": ["Every transition is moved up by 1.18 eV, which makes the least direct gap 4.69 eV, as in HSE06. The band gap in HSE06 is 4.49 eV, and without phonons nothing is absorbed between the two.", "The transition across r²SCAN's least direct gap, at Γ, is weak: its Kane energy 2|p|²/m is 0.03 eV, as a mean over polarisations (0.00 across c and 0.10 along c). The first transition at that point whose mean Kane energy is 1 eV or more lies 1.94 eV higher.", "The polarisations' onsets lie close together: their spread, from where one reaches 1 per μm to where all do, is 0.03 eV.", "Up to 12 eV, the mean ε₂, smoothed by 0.1 eV, has peaks of 3.1 at 5.5 eV, 3.6 at 6.7 eV, 4.2 at 7.6 eV and 5.1 at 8.6 eV."]}, "run_times": {"this_property": ["HSE06 single point with band energies (12 atoms, 45 k-points, bands at 4 k-points): 9 s on 16 vCPUs (AMD EPYC).", "r²SCAN single point with independent-particle optics (12 atoms, 5×5×5 k-mesh, 81 bands, k·p interpolation between the k-points): 29 s on 4 vCPUs (AMD EPYC).", "r²SCAN single point with independent-particle optics (12 atoms, 5×5×5 k-mesh, 1 k-point for the optics, 30 empty bands): 13 s on 4 vCPUs (AMD EPYC).", "Together these used 5.2 vCPU-minutes."]}}